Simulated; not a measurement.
{"formula": "C7H5BF2O3", "space_group": "P2_1/c", "property": "refractive index and optical absorption", "method": {"name": "r²SCAN+rVV10 by independent particles, moved to HSE06's gap, without excitons, local fields, phonons or spin–orbit coupling", "program": "dft", "known_error": "In our tests on three crystals of molecules or rare-gas atoms the refractive index was 6 to 9% too high, partly because their relaxed cells are denser than the measured ones."}, "notes": ["Local fields, which are strong in a molecule or a molecular ion, would lower the index most along its bonds, and can halve the birefringence, though they hardly changed a carbonate's.", "The onsets rest on HSE06's gap, which is too narrow in such crystals, and leave out excitons, which lower a real edge and so take back much of that error, or reverse it. In our two tests, that gap lay 0.3 and 0.4 eV above the measured edge of absorption.", "Coordinates of k are in the reciprocal axes of the conventional cell.", "The remaining notes are on the crystal's structure and ground state.", "In a crystal of molecules, the gap in r²SCAN+rVV10 was typically 35 to 45% narrower than by G₀W₀ in our tests."], "values": {"refractive_index_at_long_wavelengths": 1.76, "electronic_permittivity": 3.1, "refractive_index_at_589_nm": 1.83, "refractive_index_at_589_nm_by_polarisation": {"at 32° from a": 1.48, "at 34° from c": 1.9, "along b": 2.05}, "birefringence_at_long_wavelengths": 0.48, "birefringence_at_589_nm": 0.566, "abbe_number": 14, "onset_of_direct_absorption_at_1_per_μm_eV": 3.55, "onset_above_band_gap_eV": 0.15, "onset_of_direct_absorption_at_10_per_μm_eV": 3.61, "direct_absorption_at_589_nm_per_μm": 0, "efficiency_of_an_ideal_solar_cell_0.5_μm_thick_by_direct_absorption_percent": 1.0}, "structure": {"cell": {"a": 7.541, "b": 9.761, "c": 9.545, "beta": 92.34}, "sites": [["C", "4e", 0.1482, 0.1432, 0.3707], ["C", "4e", 0.1513, 0.002, 0.3739], ["C", "4e", 0.2364, 0.2197, 0.4768], ["C", "4e", 0.2368, 0.1308, 0.9737], ["C", "4e", 0.2406, 0.5705, 0.9831], ["C", "4e", 0.3272, 0.1487, 0.5842], ["C", "4e", 0.3287, 0.0067, 0.5862], ["H", "4e", 0.0768, 0.1982, 0.2874], ["H", "4e", 0.0816, 0.5554, 0.7916], ["H", "4e", 0.1869, 0.6044, 0.3699], ["H", "4e", 0.2687, 0.7346, 0.6905], ["H", "4e", 0.3062, 0.0765, 0.0611], ["B", "4e", 0.2352, 0.7322, 0.9851], ["O", "4e", 0.1631, 0.066, 0.8781], ["O", "4e", 0.1944, 0.7053, 0.36], ["O", "4e", 0.266, 0.6884, 0.5998], ["F", "4e", 0.4184, 0.216, 0.6854], ["F", "4e", 0.4242, 0.5539, 0.1903]], "relaxed_in": "r²SCAN+rVV10", "starting_structure": "a measured one from the Crystallography Open Database"}, "ground_state": {"method": "r²SCAN+rVV10", "program": "dft", "energy_above_hull_meV_per_atom": 339, "magnetic_order": "none"}, "notes_on_the_results": {"notes": ["Every transition is moved up by 0.84 eV, which makes the least direct gap 3.55 eV, as in HSE06. The band gap in HSE06 is 3.40 eV, and without phonons nothing is absorbed between the two.", "The transition across r²SCAN+rVV10's least direct gap, at a point near k = (0.37, 0.06, −0.05), is weak: its Kane energy 2|p|²/m is 0.37 eV, as a mean over polarisations. That is summed over the 2 transitions within about 0.03 eV of the lowest. The first transition at that point whose mean Kane energy is 1 eV or more lies 0.93 eV higher. But absorption is strong just above that gap, so the transition across the least direct gap doesn't describe the edge.", "The polarisations' onsets lie close together: their spread, from where one reaches 1 per μm to where all do, is 0.07 eV.", "Up to 11 eV, the mean ε₂, smoothed by 0.1 eV, has 6 peaks, of which the lowest in energy and the most prominent are 4.6 at 4.5 eV, 2.7 at 6.0 eV, 3.8 at 6.7 eV and 1.2 at 7.3 eV.", "The remaining notes are on the crystal's structure and ground state.", "Its volume ends 8% smaller than in the measured structure from which it began. The calculation leaves out thermal and zero-point expansion."]}, "run_times": {"this_property": ["HSE06 single point with band energies (72 atoms, 16 k-points, bands at 5 k-points): 57 s on 32 vCPUs (Intel Xeon).", "r²SCAN+rVV10 single point with independent-particle optics (72 atoms, 24 k-points, 12-point k-mesh for the optics, 308 bands, k·p interpolation between the k-points): 65 s on 16 vCPUs (Intel Xeon).", "r²SCAN+rVV10 single point with independent-particle optics (72 atoms, 24 k-points, 1 k-point for the optics, 100 empty bands): 64 s on 16 vCPUs (Intel Xeon).", "Together these used 65 vCPU-minutes."]}}